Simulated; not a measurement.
{"material": "amorphous W₅₀B₃₈Nb₁₂", "nominal_atomic_percent": {"B": 38.0, "Nb": 12.0, "W": 50.0}, "how_its_cells_were_made": "The learned potential PET-MAD-S 1.6 cooled 6 melts of about 100 atoms (starting temperature 4500 K) at 120 K/ps, with its pressure corrected to DFT's, to 45% of their starting temperature, and then to 300 K in a few ps. VASP, in r²SCAN at one k-point, without spin, then relaxed each glass's atoms and volume at 0 K. So fast a quench leaves more disorder than a real glass has, and the composition may really crystallise or unmix.", "cell": "Number 5 of 6. One cell's values scatter about the glass's.", "atoms_in_the_cell": {"B": 38, "Nb": 12, "W": 50}, "structure": {"method": "A learned potential's quench, relaxed in r²SCAN by VASP.", "cubic_cell_side_angstrom": 10.806, "positions_angstrom": {"B": [[0.12, 4.06, 9.01], [7.31, 7.2, 5.74], [7.1, 8.95, 9.72], [4.59, 7.5, 4.26], [8.35, 10.78, 5.78], [4.24, 0.15, 7.54], [7.58, 4.95, 9.47], [1.31, 1.36, 10.21], [9.8, 0.33, 4.88], [9.52, 6.74, 0.49], [10.19, 10.14, 0.36], [7.24, 1.06, 10.58], [0.08, 5.5, 5.52], [6.01, 7.95, 8.81], [5.64, 1.98, 10.03], [3.51, 9.78, 0.57], [5.13, 2.38, 2.51], [7.23, 5.19, 3.04], [0.84, 4.47, 10.54], [2.27, 5.36, 8.46], [9.68, 8.88, 2.99], [8.27, 0.56, 7.48], [4.69, 6.42, 0.74], [2.73, 4.13, 2.35], [10.46, 3.71, 4.75], [3.21, 8.99, 9.79], [2.78, 2.88, 6.6], [10.1, 10.39, 2.06], [5.16, 9.71, 6.83], [0.2, 2.76, 10.23], [9.94, 8.53, 8.6], [6.24, 9.55, 2.43], [1.9, 8.26, 2.78], [10.54, 5.16, 3.76], [8.31, 1.98, 2.45], [0.73, 8.53, 5.98], [0.64, 8.28, 7.76], [3.5, 6.24, 5.15]], "Nb": [[5.31, 0.45, 1.05], [3.55, 0.48, 9.73], [7.58, 2.47, 8.75], [10.36, 10.22, 6.91], [0.44, 6.57, 9.47], [5.35, 4.44, 9.78], [0.97, 1.7, 5.4], [3.91, 6.87, 9.07], [8.13, 9.01, 1.11], [7.51, 8.99, 7.31], [10.31, 1.82, 8.41], [6.26, 0.87, 6.19]], "W": [[8.87, 8.72, 4.92], [3.91, 2.69, 0.64], [9.74, 7.09, 6.8], [6.59, 3.67, 6.48], [3.88, 4.8, 6.94], [6.92, 2.98, 3.88], [3.89, 9.4, 2.74], [9.43, 4.38, 10.6], [6.15, 9.06, 4.76], [6.15, 0.04, 8.89], [0.13, 8.33, 1.33], [4.67, 2.35, 7.89], [2.03, 1.01, 7.7], [9.26, 3.93, 2.47], [1.97, 4.54, 4.47], [0.63, 5.63, 1.7], [2.29, 3.24, 9.16], [9.08, 4.63, 7.85], [8.81, 10.4, 9.48], [9.4, 1.47, 0.56], [5.98, 7.3, 2.48], [8.36, 7.16, 9.44], [2.76, 8.46, 4.91], [3.26, 6.38, 2.87], [5.41, 0.58, 3.69], [6.77, 6.01, 7.56], [5.73, 5.64, 4.77], [8.51, 5.22, 5.03], [4.31, 3.02, 4.77], [3.44, 0.23, 5.42], [9.01, 2.26, 5.92], [0.86, 3.98, 6.98], [6.94, 2.94, 0.95], [1.14, 2.9, 1.29], [0.4, 7.22, 4.12], [0.78, 10.05, 3.95], [1.62, 0.04, 1.25], [1.84, 6.61, 6.68], [2.76, 1.6, 3.05], [2.88, 5.13, 0.26], [5.34, 8.54, 0.16], [7.33, 5.82, 0.81], [4.88, 7.53, 6.62], [8.99, 6.68, 2.68], [0.85, 9.81, 9.53], [5.09, 4.58, 2.16], [2.73, 9.17, 7.62], [8.06, 0.04, 3.34], [2.56, 7.8, 0.67], [10.47, 1.63, 3.12]]}}, "density": {"method": "The volume that VASP's r²SCAN gave after the learned potential's quench.", "known_error": "Against 31 measured amorphous metals it was 3% high on average, and its root-mean-square error in a change was 9%.", "g_per_cm3": 14.1}, "resistivity": {"method": "Calculated by the Kubo–Greenwood formula, in r²SCAN without spin, by our plane-wave PAW DFT code, at 500 eV on a shifted 3×3×3 mesh. The formula's delta function is broadened to a half-width of 0.1 eV at 1/e of its height. The conductivity is averaged over the axes. The structure is VASP's relaxed one, with no thermal motion, so the temperature enters only by the Fermi function. Spin–orbit coupling, localisation beyond the cell, and a real sample's impurities, voids and surfaces are left out.", "known_error": "It narrowly missed our bar on 93 measured amorphous metals with under 40% of Mn, Fe and Co. It was about 10% low on average, and the root-mean-square error of the logarithm was 26% (32% among films), against 53% for one constant. By a split made afterwards, the 71 that are based on transition metals give 21% against 28%, with 83% of clearly different pairs in the right order, where our bar is 85%. All ten that measure over 300 µΩ cm came out at 0.4 to 0.7 of that. Only one of the 93 held nitrogen, and none was a boride or phosphide of an early transition metal.", "cautions": ["Some of these results are doubtful; see the notes after them."], "at_300_k_microohm_cm": 180.0, "at_other_broadenings_microohm_cm": {"0.05 eV": 225.0, "0.2 eV": 171.0, "0.4 eV": 157.0}, "notes_on_the_results": {"cautions": ["In this cell, the program found no broadening at which the conductivity is level at 300 K.", "Halving or doubling the broadening changes it by over a fifth, so it isn't converged.", "Among the checked alloys that were calculated at 100 to 200 µΩ cm, one constant did as well as this method (22%), so a small difference from another such alloy may not be real."]}}, "density_of_states": {"method": "Our sums over the same levels, in r²SCAN without spin, by our plane-wave PAW DFT code, each broadened by exp(−x²/s²) with s = 0.15 eV, and counting both spins.", "known_error": "It wasn't checked against measurements. A measured Sommerfeld coefficient is larger than the bare one, by the electrons' coupling to vibrations and spins.", "at_the_fermi_level_per_ev_and_atom": 0.41}, "run_times": ["r²SCAN ground state and Kubo–Greenwood sums in our DFT code (100 atoms): 123 s on 16 vCPUs (AMD EPYC)."]}